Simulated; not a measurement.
{"formula": "TlPt2S3", "space_group": "R-3m", "property": "electric field gradients and quadrupole couplings", "method": {"name": "r²SCAN+rVV10", "program": "dft", "known_error": "In our tests on 74 crystals, 83 quadrupole couplings of various elements lay typically 10% from the measured ones, and within 25% four times in five, though small ones can be far off."}, "notes": ["The gradients are for atoms at rest. Vzz is the tensor's principal value of largest size. A coupling is the size of eQVzz/h, for the isotope's tabulated quadrupole moment Q (Stone, IAEA, INDC(NDS)-0833, 2021). A site's number counts its element's sites in the structure's order.", "Spin–orbit coupling is left out, which can move the gradients at and beside Tl and Pt. In our tests it moved some heavy elements' by next to nothing, and Bi's in Bi₂Se₃ by over half.", "We haven't compared a gradient at Tl with measurement, so the known error doesn't cover it.", "The remaining notes are on the crystal's structure and ground state.", "The gap in r²SCAN+rVV10 is typically 20 to 30% too narrow, by our tests.", "With spin–orbit coupling a gap in r²SCAN+rVV10 is usually too narrow, so it needn't be nearer the real one than the gap without."], "caution": "Some of these results are doubtful; see the notes after them.", "values": {"sites": {"Tl": {"Vzz_1e21_V_per_m2": -17.3, "asymmetry": 0.0}, "Pt1": {"Vzz_1e21_V_per_m2": null}, "Pt2": {"Vzz_1e21_V_per_m2": null}, "S": {"Vzz_1e21_V_per_m2": -6.0, "asymmetry": 0.15, "Vzz_axis": "at 57° to its shortest bond (to Pt)", "isotope": "33S", "quadrupole_coupling_size_MHz": 10.1, "highest_NQR_line_MHz": 5.06}}}, "structure": {"cell": {"a": 7.066, "c": 18.163}, "sites": [["Tl", "6c", 0, 0, 0.2083], ["Pt", "3a", 0, 0, 0], ["Pt", "9e", 0.5, 0, 0], ["S", "18h", 0.1635, 0.8365, 0.601]], "relaxed_in": "r²SCAN+rVV10", "starting_structure": "a calculated one from the Alexandria database"}, "ground_state": {"method": "r²SCAN+rVV10", "program": "dft", "energy_above_hull_meV_per_atom": 6, "magnetic_order": "none"}, "notes_on_the_results": {"notes": ["In 10²¹ V/m², Vzz comes out as +9.8 (asymmetry 0.00) at Pt1 and +20.6 (asymmetry 0.42) at Pt2. That isn't given as a value, since it's what is left of large parts that cancel, on which our codes have disagreed.", "Among the atoms of S, Vzz lies along 3 different directions.", "By Löwdin's projections, S's p orbital along the axis of Vzz holds 1.57 electrons, and the two across it 1.44 each on average. These counts move charge from anions to cations, so they compare only between sites with like neighbours, and to about 0.03 electron. In our tests an imbalance of under 0.2 electron followed the gradient poorly.", "The remaining notes are on the crystal's structure and ground state.", "The crystal lies 6 meV per atom above another structure of this formula, one from the Materials Project in space group P-3m1."]}, "run_times": {"this_property": ["r²SCAN+rVV10 single point with electric field gradients (12 atoms, 162 k-points): 25 s on 4 vCPUs (Intel Xeon).", "r²SCAN+rVV10 single point (12 atoms, 162 k-points): 35 s on 4 vCPUs (Intel Xeon).", "Together these used 4.0 vCPU-minutes."]}}